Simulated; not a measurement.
{"material": "amorphous Si₅₉Al₃₆P₅ oxide", "family": "silicate glasses and oxynitrides", "design": {"base": "Si", "second": "Al", "second_percent": 36, "third": "P", "third_percent": 5, "fourth": null, "fourth_percent": 0, "nitrogen": 0}, "nominal_atomic_percent": {"Al": 12.65, "O": 64.85, "P": 1.76, "Si": 20.74}, "method": "The learned potential PET-MAD-S 1.6 cooled 6 melts of about 98 atoms (starting temperature 3900 to 4400 K) at 87 to 97 K/ps, with its pressure corrected to DFT's, to 45% of their starting temperature, and then to 300 K in a few ps. r²SCAN+rVV10 then relaxed each glass's atoms and volume at 0 K. Springs kept the hot anions from pairing. So fast a quench leaves more disorder than a real glass has, and the composition may really crystallise or unmix. VASP then calculated the cells in r²SCAN+rVV10 at one k-point, without spin. A cell counts as relaxed if no force is over 0.15 eV/Å. A learned potential proposes how the ions follow a strain or a field, and directions in which it slides are pinned. That can leave one cell's modulus a fifth too high. The moduli are Voigt's averages, an upper bound. Neighbours are counted within 1.32 times the cation's usual distance to its three nearest anions, and their means are over the cations. The mean bond length averages each kind of bond's median. The formation energy is from the elements' crystals and molecules, whose runs had their own cutoff and k-meshes, with no correction. The electrons' responses are plain r²SCAN's. The spectrum is of independent electrons on a finer mesh, with the empty bands raised by HSE06's shift. Tauc's line is fitted where α is 30,000 to 200,000 per cm, and no gap is given where it ends well below the cells' lowest transitions. The index is at 633 nm, from ε∞ in a finite field, with that spectrum's dispersion.", "check_against_measurements": {"summary": "Against measurements on dense films and bulk glasses of oxides and oxynitrides, this method's mean error, and its root-mean-square error in a change, were: density 1% low and 5% (45 cases); Young's modulus 18% low and 21% (29 cases); index 1% high and 3% (34 cases); dielectric constant κ 3% low and 37% (76 cases); Tauc gap 13% low and 23% (31 cases, and 1 with no value). Over amorphous materials of all sorts, they were 1% high and 2% for 50 bond lengths, and 1% high and 13% for 53 coordination numbers. No formation energy or thermal conductivity was compared.", "properties": {"density": {"bar": "met", "least_change_taken_as_resolved": "12%"}, "Young's modulus": {"bar": "missed, with an error in a change of 21% (23% among films), against a bar of 11% and 64% for predicting no change", "least_change_taken_as_resolved": "26%"}, "refractive index": {"bar": "missed, with an error in a change of 4.1% among films, against a bar of 3.5% and 19% for predicting no change", "least_change_taken_as_resolved": "7%"}, "dielectric constant κ": {"bar": "missed, with an error in a change of 37% (45% among films), against a bar of 15% and 90% for predicting no change", "least_change_taken_as_resolved": "57%"}, "Tauc gap": {"bar": "missed, with an error in a change of 23%, against a bar of 9% and 39% for predicting no change", "least_change_taken_as_resolved": "26%"}, "mean bond length": {"bar": "missed, with an error in a change of 2.7% among films, against a bar of 2% and 22% for predicting no change", "least_change_taken_as_resolved": "4%"}, "mean coordination number": {"bar": "missed, with an error in a change of 13% (15% among films), against a bar of 10% and 69% for predicting no change", "least_change_taken_as_resolved": "17%"}}}, "density_g_per_cm3": {"mean": 2.43, "standard_error": 0.065, "cells": 6}, "youngs_modulus_gpa": {"mean": 75.054, "standard_error": 4.227, "cells": 6}, "refractive_index": {"mean": 1.522, "standard_error": 0.005, "cells": 4}, "static_dielectric_constant": {"mean": 5.361, "standard_error": 0.325, "cells": 4}, "tauc_gap_ev": {"mean": 6.451, "standard_error": 0.072, "cells": 4}, "mean_coordination": {"mean": 4.058, "standard_error": 0.011, "cells": 6}, "mean_bond_length_angstrom": {"mean": 1.673, "standard_error": 0.004, "cells": 6}, "formation_energy_ev_per_atom": {"mean": -2.973, "standard_error": 0.008, "cells": 6}, "reuss_lower_bound_on_youngs_modulus_gpa": 67.008, "neighbours": {"Al": {"O": {"number": 4.162, "median_distance_angstrom": 1.775}}, "O": {"Al": {"number": 0.811, "median_distance_angstrom": 1.775}, "P": {"number": 0.105, "median_distance_angstrom": 1.525}, "Si": {"number": 1.284, "median_distance_angstrom": 1.62}}, "P": {"O": {"number": 4.0, "median_distance_angstrom": 1.525}}, "Si": {"O": {"number": 4.0, "median_distance_angstrom": 1.62}}}, "spectrum": {"note": "Near and below the gap it includes the defect states that so fast a quench leaves.", "photon_energy_ev": [5.5, 6.0, 6.5, 7.0, 7.5, 8.0, 8.5, 9.0, 9.5], "epsilon_2": [0.001, 0.012, 0.03, 0.081, 0.136, 0.257, 0.426, 0.556, 0.768]}, "notes_on_the_results": {"remarks": ["HSE06's highest filled and lowest empty levels at Γ, which may be a defect's, lie 6.19, 5.57, 5.79, 5.01 eV apart in the cells. It puts the six levels on each side of the gap 1.13 eV further apart, on average, than r²SCAN does.", "Tauc's line is fitted to the cells' mean r²SCAN spectrum of independent electrons, raised by that much, where α is 30,000 to 200,000 cm⁻¹. α first reaches 10,000 cm⁻¹ at 6.70 eV and 100,000 cm⁻¹ at 8.50 eV.", "The cells' own indices are 1.519, 1.515, 1.517, 1.536, and those cells' mean density is 2.457 g/cm³."]}, "run_times": ["melt and quench on the learned potential PET-MAD-S 1.6 (with VASP's single points, to correct its pressure), 6 runs (97 to 99 atoms): 5,275 to 6,835 s each on 4 vCPUs (AMD EPYC).", "r²SCAN+rVV10 relaxation in VASP, 6 runs (97 to 99 atoms): 232 to 835 s each on 16 vCPUs (AMD EPYC, Intel Xeon).", "r²SCAN response to a field in VASP, 4 runs (97 to 99 atoms): 688 to 1,645 s each on 16 vCPUs (AMD EPYC).", "r²SCAN+rVV10 force constants in VASP, 4 runs (97 to 99 atoms): 328 to 751 s each on 16 vCPUs (AMD EPYC, Intel Xeon).", "r²SCAN+rVV10 elastic constants in VASP, 6 runs (97 to 99 atoms): 708 to 1,402 s each on 16 vCPUs (AMD EPYC, Intel Xeon).", "HSE06 levels in VASP, 4 runs (97 to 99 atoms): 106 to 217 s each on 16 vCPUs (AMD EPYC, Intel Xeon).", "r²SCAN optical spectrum in VASP, 4 runs (97 to 99 atoms): 352 to 527 s each on 16 vCPUs (AMD EPYC, Intel Xeon).", "r²SCAN response to a field in VASP (again, by damped steps, as the Born charges had missed their sum rule) (97 atoms): 1,147 s on 16 vCPUs (Intel Xeon)."]}